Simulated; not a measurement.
{"formula": "Sc3Se", "space_group": "I-4", "property": "plasma frequency and Fermi velocity", "method": {"name": "r²SCAN", "program": "The DFT code and BoltzTraP2 26.3.1", "known_error": "In our tests on 28 metals, its plasma frequencies missed the measured ones by 13% in the median and were mostly too high, most of all in the magnets Fe and FeSn, at 1.7 and 2.6 times the measured."}, "notes": ["BoltzTraP2 interpolated the bands from 96 irreducible k-points. The sums over the Fermi surface are at 300 K, without spin–orbit coupling. The plasma frequency is Drude's, unscreened. All electrons are taken to have one mean free path λ, which isn't calculated. Correlations that make electrons heavier are left out.", "These are the figures of the magnetic order that is given, and can change much with that order."], "caution": "The crystal's structure or ground state is in some doubt; see the notes after the results.", "values": {"plasma_frequency_eV": 1.59, "rms_fermi_velocity_1e5_m_per_s": 1.56, "resistivity_times_mean_free_path_1e-16_ohm_m2": 31.9, "lowest_plasma_frequency_eV": 1.17, "highest_plasma_frequency_eV": 2.2, "resistivity_times_mean_free_path_along_best_axis_1e-16_ohm_m2": 17.4, "resistivity_times_mean_free_path_along_worst_axis_1e-16_ohm_m2": 54.6, "spin_polarisation_of_current_percent": 1}, "structure": {"cell": {"a": 11.178, "c": 5.433}, "sites": [["Sc", "8g", 0.0333, 0.1377, 0.225], ["Sc", "8g", 0.083, 0.6065, 0.0104], ["Sc", "8g", 0.1762, 0.7151, 0.5044], ["Se", "8g", 0.0458, 0.1984, 0.7193]], "relaxed_in": "r²SCAN", "starting_structure": "a calculated one from the Alexandria database"}, "ground_state": {"method": "r²SCAN", "program": "dft", "energy_above_hull_meV_per_atom": 91, "magnetic_order": "ferromagnetic"}, "notes_on_the_results": {"notes": ["The plasma frequency is 1.17 eV in the ab plane and 2.20 along c, with a root mean square of 1.59.", "The resistivity times λ is 54.6 × 10⁻¹⁶ Ω m² in the ab plane and 17.4 along c, with a harmonic mean of 31.9.", "The mean plasma frequency is 1.13 eV for the majority spin and 1.12 eV for the minority spin, which add in squares. In these sums the two spins have 0.55 and 0.29 states per eV and atom, with root-mean-square velocities of 1.37 and 1.87 × 10⁵ m/s. With one relaxation time, the current's spin polarisation is 1%, in favour of the majority spin.", "The remaining notes are on the crystal's structure and ground state.", "Another structure of this formula, one from Alexandria in space group Cmcm, lies 66 meV per atom below the crystal.", "DFT often gives a metal weak moments that the real one lacks, so this one's may not be real."]}, "run_times": {"this_property": ["r²SCAN single point with band energies, 3 runs (16 atoms, 320 k-points, spin-polarised): from 95 s (bands at 50 k-points) to 2.9 min (bands at 320 k-points) on 16 vCPUs (AMD EPYC), summing to 6.1 min.", "BoltzTraP2, band interpolation and Boltzmann transport, 2 runs (16 atoms, 21 bands): 5 s (96 irreducible k-points) and 6 s (50 irreducible k-points) on 4 vCPUs (AMD EPYC).", "Together these used 98 vCPU-minutes."]}}